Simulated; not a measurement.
{"formula": "TiIr4Zn2Ga", "space_group": "P4/mmm", "property": "orbital make-up of the electronic states", "method": {"name": "r²SCAN, with Löwdin's projections of the states", "program": "our DFT code", "known_error": "In our tests on 61 crystals, our DFT code and VASP agreed within 0.05 eV on a centre and 1 point on a share nine times in ten, but another choice of orbitals often changes a share by 10 to 60% of itself, and typically moves a centre by 0.1 eV, or by 0.3 for an early metal's d and 0.7 for a metal's p."}, "notes": ["Our DFT code projects the states on free atoms' orbitals, made orthogonal by Löwdin's method, and our own script averages over energy, so counts and shares are approximate.", "A shell's centre is the mean energy of the middle 80% of its filled states, over all its element's atoms, and its marks are the means around their 10% and 90% points. Its count includes its share of the bonds, so a formally empty shell has one too.", "In our tests against measurement (in arXiv:1505.05245 and arXiv:2007.11150), r²SCAN put the d states of Zn and Cd 1.6 to 3.2 eV too high.", "Energies are from the Fermi level, and states are counted down to −12 eV, or −17 for Ti 3d, Zn 3d, Ga 4s and Ga 4p. A shell may have gaps between its marks, so its centre is a mean and needn't be a level. Weight in a distant band can pull a mark far out, and the centre too.", "Densities of states are of both spins, and are converged to about 5%, except beside narrow peaks and in dips. Those at the Fermi level are averaged over about 0.1 eV, so beside a steep edge they take in its tail.", "The rest of the states lies in shells that aren't named, such as most elements' outer s, or in no orbital, as between the atoms. Most metals' empty p shells aren't projected on, so their neighbours' counts and shares take in part of that weight.", "These states are calculated without spin–orbit coupling, which would split Ir 5d."], "values": {"filled_shells": {"Ti 3d": {"electrons_per_atom": 2.8, "centre_eV": -3.07, "lower_mark_eV": -5.7, "upper_mark_eV": -1.0}, "Ir 5d": {"electrons_per_atom": 8.2, "centre_eV": -3.04, "lower_mark_eV": -5.8, "upper_mark_eV": -1.2}, "Zn 3d": {"electrons_per_atom": 9.9, "centre_eV": -7.29, "lower_mark_eV": -7.7, "upper_mark_eV": -5.9}, "Ga 4s": {"electrons_per_atom": 1.2, "centre_eV": -8.05, "lower_mark_eV": -10.3, "upper_mark_eV": -3.8}, "Ga 4p": {"electrons_per_atom": 2.6, "centre_eV": -4.74, "lower_mark_eV": -8.0, "upper_mark_eV": -1.5}}, "states_at_the_fermi_level_per_eV_per_atom": 0.18, "mean_states_per_eV_per_atom_in_ranges_from_the_fermi_level": {"−1.5 to 0 eV": 0.6, "−0.3 to 0 eV": 0.19, "0 to 0.3 eV": 0.17, "0 to 1.5 eV": 0.37}, "shares_at_the_fermi_level_percent": {"Ir 5d": 56, "Ti 3d": 18, "Ga 4p": 5, "Zn 3d": 1, "Ga 4s": 1, "the rest": 20}, "states_at_the_fermi_level_per_eV_per_atom_of_its_element": {"Ti 3d": 0.25, "Ir 5d": 0.2, "Zn 3d": 0.009, "Ga 4s": 0.01, "Ga 4p": 0.064}}, "structure": {"cell": {"a": 4.264, "c": 6.082}, "sites": [["Ti", "1a", 0, 0, 0], ["Ir", "4i", 0, 0.5, 0.2538], ["Zn", "1b", 0, 0, 0.5], ["Zn", "1c", 0.5, 0.5, 0], ["Ga", "1d", 0.5, 0.5, 0.5]], "relaxed_in": "r²SCAN", "starting_structure": "a calculated one from the Open Quantum Materials Database"}, "ground_state": {"method": "r²SCAN", "program": "our DFT code", "energy_above_hull_meV_per_atom": 0, "magnetic_order": "none"}, "notes_on_the_results": {"notes": ["Within 1.5 eV of the Fermi level the density of states, per eV and atom and averaged over about 0.1 eV, is highest (1.14) at −1.35 eV. Within 1.5 eV of the Fermi level it is lowest (0.12) at +0.55 eV."]}, "run_times": {"this_property": ["Our DFT code, r²SCAN single point with density of states (8 atoms, 384 k-points, 2,816-point k-mesh for the density of states): 19 s on 16 vCPUs (AMD EPYC)."]}}